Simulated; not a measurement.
{"formula": "EuAgMo2O8", "space_group": "I-4", "property": "magnetic ground state among collinear orders", "method": {"name": "r²SCAN", "program": "dft", "known_error": "On compounds whose moments are Eu's in our tests, it told rightly whether a magnet has a net moment or is an antiferromagnet in 40 of 65, gave a net moment to 25 of the 51 antiferromagnets, and gave moments to all 6 that have no magnetic order. Its competing phases and elements may have used any of our builds. Put on one zero, their energies agreed within 0.13 meV per atom in nine of ten, but about one magnetic run in fifty ended in another state."}, "notes": ["The moments are spins alone, and a site's is that within a sphere whose radius is about 0.4 of its atom's shortest bond.", "r²SCAN puts Eu's filled 4f levels too high, which narrows the gap of a compound of divalent Eu or closes it, and its volume can be 5% too small. It also binds trivalent Eu too weakly, by about 0.6 eV for each Eu atom beyond its usual error, in our test against measurement.", "Beside the open 4f shell of trivalent Ce, Eu or Yb, the gap in r²SCAN usually opens at the 4f levels, and was 4 to 8 times too narrow in our tests on five oxides."], "caution": "Some of these results are doubtful; see the notes after them.", "values": {"magnetic_order": "ferromagnetic", "kind_of_order_is_decided_in_this_method": true, "net_moment_μB_per_formula_unit": 6.0, "magnetisation_T": 0.44, "site_moments_μB": {"Ag": -0.07, "Eu": 6.07}, "list_of_orders": [{"order": "parallel spins", "energy_meV_per_magnetic_atom": 0}, {"order": "spins opposed in none of the Eu–Eu pairs at 5.27 Å and all at 6.81 Å", "energy_meV_per_magnetic_atom": 2.1}, {"order": "spins opposed in half of the Eu–Eu pairs at 5.27 Å and half at 6.81 Å", "energy_meV_per_magnetic_atom": 3.1}, {"order": "spins opposed in half of the Eu–Eu pairs at 5.27 Å and 3/4 at 6.81 Å", "energy_meV_per_magnetic_atom": 3.2}, {"order": "spins opposed in all of the Eu–Eu pairs at 5.27 Å and half at 6.81 Å", "energy_meV_per_magnetic_atom": 4.0}]}, "structure": {"cell": {"a": 5.272, "c": 11.392}, "sites": [["Ag", "2a", 0, 0, 0], ["Eu", "2c", 0, 0.5, 0.25], ["Mo", "2b", 0, 0, 0.5], ["Mo", "2d", 0, 0.5, 0.75], ["O", "8g", 0.1449, 0.238, 0.4118], ["O", "8g", 0.1573, 0.7394, 0.8326]], "relaxed_in": "r²SCAN", "starting_structure": "a guess, made by putting other elements into another crystal's structure, and relaxing or resizing it with learned potentials"}, "ground_state": {"method": "r²SCAN", "program": "dft", "energy_above_hull_meV_per_atom": 0}, "notes_on_the_results": {"notes": ["By their coarse meshes of k-points, the list's energies can be several meV off.", "Its Eu has a moment of about 6 μB, which marks it as trivalent, or nearly so. The real trivalent ion has no moment in its ground state, since its orbital moment, which is left out here, cancels its spin. r²SCAN also puts its one empty majority-spin 4f level at or just above the Fermi level, which closes any real gap or makes it far too narrow.", "This is the lowest state found from five collinear starts. The list's distances and energies, per Eu, are from rougher runs with fewer k-points, on the structure relaxed from parallel spins. With the full k-points, and relaxed only where that promised a gain, the best other state lies 2.2 meV per Eu higher."]}}